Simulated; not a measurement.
{"formula": "Ba4CePu3O12", "space_group": "Im-3m", "property": "relaxed structure and formation energy", "method": {"name": "r²SCAN", "program": "dft", "known_error": "On compounds of Pa to Cm in our tests, with or without rVV10, it missed over 50 measured formation enthalpies by 0.07 to 0.08 eV per atom and 147 volumes by 2.2% on average."}, "notes": ["A learned potential took the relaxation's first steps, and DFT finished it. No distortion of lower symmetry was looked for, except any that an order of spins or orbitals brings, so the crystal may be unstable against one.", "The values with spin–orbit coupling rest on a further run, with no atom moved and the spins started along c. All the others leave it out. With Pa to Cm we haven't tested the coupling's effect on the formation energy against measurement, and it can differ much between functionals and between programs.", "The hull is built from a list of measured and predicted phases of these elements, in the same method. Most of those were relaxed by a learned potential and then loosely by DFT, which in a few left the potential's cell as it was.", "In our tests the cohesive energies of Th to Cm missed by up to 1 eV per atom.", "The density takes Pu's mass number as 244.", "A label such as O1 counts that element's sites, in the structure's order.", "The formation energy is relative to bcc Ba, fcc Ce, distorted δ-Pu (not its usual form, antiferromagnetic in r²SCAN, unlike the real metal) and O₂ molecules.", "Our list of phases has no other structure of this formula, so none was compared.", "A partly filled 5f shell has several states in r²SCAN, and a calculation can end in one that is up to 0.1 eV per atom above the lowest, with another gap and another ranking of the magnetic orders.", "The moments on plutonium are the spins alone, without the orbital moment, which opposes the spin and is usually as large or larger. The real moments on plutonium, and their order, may be quite different, or they may vanish.", "Plutonium has no stable isotope, so this crystal is radioactive.", "Whether the band gap is direct is left open, since the calculated cell, of 40 atoms, is nearly 8 copies of a smaller one, whose bands it folds together. r²SCAN puts the filled 5f levels of plutonium too high and the empty ones too low, so the real gap may be much wider than r²SCAN's, as it was by 1.5 to 2 eV in our tests of three dioxides.", "Its band edges weren't searched for again with spin–orbit coupling, so its gap with that may be too wide. Its two gaps alone don't show whether spin–orbit coupling has inverted the bands.", "With spin–orbit coupling a gap in r²SCAN is usually too narrow, unless the bands are inverted, so it needn't be nearer the real one than the gap without.", "r²SCAN can choose the wrong magnetic order, or give one to a crystal that really has none."], "values": {"formation_energy_eV_per_atom": -3.317, "energy_above_hull_meV_per_atom": 46, "cohesive_energy_eV_per_atom": 6.11, "band_gap_eV": 0.56, "density_g_per_cm3": 7.84, "volume_Å3_per_atom": 17.09, "magnetic_order": "antiferromagnetic", "kind_of_order_is_decided_in_this_method": true, "net_moment_μB_per_formula_unit": 0.0, "formation_energy_with_spin_orbit_eV_per_atom": -3.34, "band_gap_with_spin_orbit_eV": 0.31, "dimensions_of_bonding": 3, "is_polar": false, "nearest_neighbours_Å": {"Pu–O": 2.18, "Ce–O": 2.22, "Ba–O": 3.11}, "neighbours": {"Ba": "12 O at 3.11 Å [BaO₁₂ cuboctahedron]", "Ce": "6 O at 2.22 Å [CeO₆ octahedron]", "Pu": "6 O (2 at 2.18 and 4 at 2.20 Å) [PuO₆ octahedron]", "O1": "2 Pu at 2.20 Å (180° apart) and 4 Ba at 3.11 Å", "O2": "1 Pu at 2.18 Å, 1 Ce at 2.22 Å and 4 Ba at 3.11 Å"}, "shortest_distances_of_other_pairs_Å": {"Ba–Ce": 3.81, "Ba–Pu": 3.81}, "lowest_mixture_of_other_formulas": [{"formula": "BaPuO3", "space_group": "Pnma", "share_of_atoms": 0.5, "formation_energy_eV_per_atom": -3.34, "structure_is_from": "the Materials Project"}, {"formula": "Ba2CePuO6", "space_group": "P2_1/c", "share_of_atoms": 0.5, "formation_energy_eV_per_atom": -3.386, "structure_is_from": "Alexandria"}], "energy_above_that_mixture_meV_per_atom": 46}, "structure": {"cell": {"a": 8.809}, "sites": [["Ba", "8c", 0.25, 0.25, 0.25], ["Ce", "2a", 0, 0, 0], ["Pu", "6b", 0, 0.5, 0.5], ["O", "12d", 0.25, 0, 0.5], ["O", "12e", 0.2522, 0, 0]], "relaxed_in": "r²SCAN", "before_relaxation": {"source": "a calculated one from the Alexandria database", "space_group": "Im-3m", "cell": {"a": 8.856}, "sites": [["Ba", "8c", 0.25, 0.25, 0.25], ["Ce", "2a", 0, 0, 0], ["Pu", "6b", 0, 0.5, 0.5], ["O", "12d", 0.25, 0, 0.5], ["O", "12e", 0.2534, 0, 0]]}}, "notes_on_the_results": {"notes": ["Through its 12 O, Ba shares faces with 6 Ba, 2 Ce and 6 Pu, and corners with 12 Ba. Through its 6 O, Ce shares faces with 8 Ba, and corners with 6 Pu. Through its 6 O, Pu shares faces with 8 Ba, and corners with 2 Ce and 4 Pu (Pu–O–Pu 180°)."]}, "run_times": {"relaxation_and_ground_state": ["The learned potential PET-OMat, first guess at the structure, which DFT may not use (20 atoms): 12 s on 4 vCPUs (AMD EPYC).", "r²SCAN single point, 5 runs (20 atoms, spin-polarised): from 32 s (3×3×3 k-mesh) to 1.9 min (108 k-points) on 4 vCPUs (Intel Xeon), summing to 6.2 min.", "r²SCAN single point, 4 runs (spin-polarised): from 33 s (40 atoms, 32 k-points, light settings) to 90 s (40 atoms, 54 k-points) on 16 vCPUs (Intel Xeon), summing to 3.6 min.", "r²SCAN relaxation (20 atoms, 4×4×4 k-mesh, spin-polarised, 5 steps): 49 s on 16 vCPUs (Intel Xeon).", "r²SCAN single point with band energies, 3 runs (40 atoms, spin-polarised): from 27 s (54 k-points, bands at 6 k-points) to 1.7 min (54 k-points, bands at 20 k-points) on 16 vCPUs, summing to 2.9 min.", "r²SCAN+SOC single point with band energies (40 atoms, 3×3×3 k-mesh, bands at 8 k-points): 17 min on 16 vCPUs (Intel Xeon).", "Together these used 7.0 vCPU-hours."]}}